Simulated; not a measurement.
{"material": "amorphous SiO₂/largely crystalline HfO₂ with an oxide layer of 75% V and 25% Dy", "family": "dipole layers between amorphous silica and largely crystalline hafnia", "design": {"dopant": "V", "codopant": "Dy", "share": 25}, "added_cations_1e14_per_cm2": {"Dy": 1.81, "V": 5.44}, "method": "Learned potentials made this structure. NEP89 quenched the two films, and PET-MAD relaxed them, and then, with every mass set to 25 u, melted the middle of the stack at 5000 K, held it at 3200 K for 4.5 ps, cooled it to 1400 K in 9 ps and then to 100 K, and relaxed it. r²SCAN in our DFT code at 500 eV (PAW, Γ point, dipole correction) then relaxed it for up to 12 steps, towards 0.12 eV/Å. Atoms tagged 0 stayed where the potentials put them, and those tagged 2 moved as one body. The undoped stacks' and crystalline oxides' values were calculated beforehand in our DFT code, with the same PAW files. A threshold shift is the vacuum step of a blank, which is the same stack with a layer of HfO₂, less this stack's. The learned potential is poor for open 4f shells, so it melted Y in place of Dy, and only the DFT relaxation tells the two apart. There Dy is trivalent, with its 4f electrons held in the core, so their levels are left out of the gap.", "check_against_measurements": "This method missed its check: for six elements, differences between mean shifts were 0.32 V off, where 0.25 was allowed and predicting no change gives 0.44. That supports a large change's direction, and not its size. The other quantities are unchecked. Measured with Dy alone, in other stacks: about −0.25 V from a 1 nm cap, of which an unknown share reached the interface (Van Elshocht et al., Journal of Vacuum Science and Technology B 27, 209, 2009). No measured shift was compared for V.", "limits": "There is no silicon channel, gate metal or fixed charge, and the layer was put at the interface by hand. The potentials have no explicit long-range electrostatics. PET-MAD's energies favour large dipoles more than r²SCAN's do, so it probably exaggerates differences between layers. The slab's free faces can set its gap. The melt's height is fixed by an assumed volume for each oxide, which the added thickness mostly repeats.", "note": "This is one small glass. Its step scatters from glass to glass by 0.6 to 1.2 V, depending on the layer, so only the mean of many is a prediction. A state's shares are as our DFT code divides it among the atoms, and another division would give other shares.", "caution": "Some of these results are doubtful; see the notes after them.", "zero_of_the_shifts": "The blank only adds HfO₂ to HfO₂, which should shift nothing, yet its vacuum step lies 0.26 ± 0.05 V from that of the stack with no layer, for an unknown cause. So the zero of these shifts is unsure by about that much, and those from the blank were mostly more negative than the measured ones. This layer's mean shift is negative from the blank and positive from the stack with no layer, so the calculation doesn't show which way it moves a threshold.", "threshold_shift_of_all_cells_V": {"mean": -0.246, "standard_error": 0.07, "cells": 124, "mean_from_the_stack_with_no_layer": 0.017}, "r2SCAN": {"vacuum_step_hafnia_less_silica_eV": -0.89, "slab_gap_eV": 2.519, "highest_filled_state_shares": {"O": 0.95, "Si": 0.0, "Hf": 0.05, "V": 0.0, "Dy": 0.0}, "lowest_empty_state_shares": {"O": 0.27, "Si": 0.0, "Hf": 0.02, "V": 0.71, "Dy": 0.0}, "threshold_shift_V": -0.2, "largest_force_left_eV_per_angstrom": 0.081, "dopants": {"Dy": {"effective_coordination_number": 6.1, "oxygen_bond_angstrom": 2.28, "share_of_its_oxygens_on_Si": 0.08, "share_of_its_oxygens_on_Hf": 0.5}, "V": {"effective_coordination_number": 3.86, "oxygen_bond_angstrom": 1.73, "share_of_its_oxygens_on_Si": 0.0, "share_of_its_oxygens_on_Hf": 0.7}}, "Si_O_Si_bridges": 48, "oxygens_on_one_Si": 0, "O_O_bonds": 0}, "structure_from_the_learned_potentials": {"cell_angstrom": [10.5, 10.5, 30.0], "elements": "O O O Si O O Si Si O O O O O O Si O O Si Si O O O Si O O Si Si Si Si O O O Si Si O O O O O O O O O Si O Si O O O O O O Si Si Si O Si O Si O Si O O Si O Si Si O O O O O O O Hf Hf O O O Hf O O O Hf O Hf Hf O O O O Hf O Hf O O Hf O Hf O Hf O O Hf O Hf O O O O O O Hf O O O O Hf Hf Hf O O O O O Hf O Hf O O O Hf Hf Hf O O Hf O Hf O O O O O O O O O V O O O V O O V O O V O O Dy O V O O O Dy O V", "tags": "01010100010011000111100111110000001010000111001100110011100000001111001121211112211112222111111121111222212212222111221122211112121121122122112111111111111111111111111111", "positions_angstrom": [[1.491, 1.993, 8.86], [2.255, 4.129, 10.268], [9.067, 2.102, 5.354], [4.636, 9.284, 11.797], [9.126, 8.83, 7.512], [6.656, 2.316, 14.421], [10.117, 4.784, 8.236], [3.852, 3.66, 6.523], [1.049, 8.034, 7.579], [2.596, 7.37, 10.15], [8.272, 7.332, 5.512], [5.706, 0.946, 8.081], [7.392, 2.148, 9.81], [0.346, 10.105, 9.131], [5.2, 6.271, 7.138], [8.322, 10.027, 5.317], [3.523, 3.583, 8.083], [0.714, 0.98, 9.876], [2.121, 4.217, 11.88], [0.529, 4.21, 12.24], [8.811, 8.805, 11.769], [2.605, 4.09, 5.611], [10.39, 8.672, 8.514], [1.684, 0.744, 11.172], [9.271, 6.167, 11.786], [8.447, 2.064, 11.047], [7.583, 9.844, 11.464], [9.723, 4.66, 11.398], [1.323, 4.971, 5.985], [8.034, 4.657, 5.708], [4.728, 7.453, 6.132], [4.507, 6.543, 8.585], [7.152, 0.854, 8.832], [3.943, 8.838, 6.428], [2.656, 5.708, 12.291], [4.949, 4.838, 6.433], [10.004, 4.648, 9.815], [9.481, 3.463, 7.532], [6.614, 1.457, 5.635], [8.233, 0.871, 7.613], [0.058, 4.29, 5.246], [7.356, 10.066, 9.838], [2.818, 2.832, 12.46], [3.842, 7.885, 9.242], [1.112, 4.947, 7.614], [1.286, 8.006, 5.966], [9.897, 1.719, 10.432], [3.758, 2.003, 10.182], [4.82, 10.1, 6.001], [6.773, 6.34, 7.399], [8.567, 3.54, 11.804], [10.056, 7.701, 9.762], [9.26, 3.594, 5.915], [5.319, 1.043, 6.491], [2.757, 2.936, 9.296], [3.572, 8.205, 12.452], [3.108, 1.453, 11.569], [9.29, 6.03, 7.596], [9.034, 8.709, 5.887], [0.013, 8.662, 5.238], [8.076, 6.075, 6.515], [2.578, 8.879, 5.578], [1.52, 6.485, 5.489], [8.101, 0.973, 5.99], [4.723, 8.819, 10.238], [2.417, 7.252, 11.772], [9.879, 7.639, 11.372], [0.87, 7.736, 12.062], [3.565, 8.89, 8.007], [4.25, 2.17, 6.095], [4.07, 0.287, 12.136], [7.991, 0.84, 12.017], [6.899, 5.369, 24.056], [5.197, 3.623, 20.617], [4.187, 5.606, 24.156], [3.813, 4.853, 16.963], [5.051, 8.336, 15.049], [7.281, 0.845, 16.73], [7.737, 3.945, 21.041], [4.304, 1.703, 24.195], [8.211, 0.254, 24.198], [9.734, 5.36, 15.615], [10.233, 7.189, 20.558], [9.286, 8.985, 20.255], [6.224, 9.314, 12.202], [6.969, 7.296, 23.369], [1.405, 3.562, 22.586], [5.266, 7.319, 24.588], [10.485, 3.486, 24.175], [6.828, 6.921, 16.631], [4.833, 0.668, 16.11], [9.759, 1.586, 20.305], [0.102, 8.894, 18.65], [1.465, 10.335, 18.049], [8.322, 1.321, 21.835], [7.442, 8.578, 19.349], [9.562, 9.076, 23.991], [0.139, 10.305, 20.931], [3.966, 5.394, 20.352], [5.613, 0.16, 20.431], [6.726, 0.062, 18.563], [8.028, 8.054, 24.762], [8.314, 6.179, 22.224], [9.177, 5.106, 23.749], [5.694, 1.952, 22.762], [1.253, 7.167, 19.144], [2.718, 2.112, 23.113], [4.898, 5.393, 22.341], [8.507, 0.256, 19.428], [2.333, 5.018, 23.592], [2.982, 10.495, 24.355], [8.486, 9.009, 22.28], [6.389, 3.874, 22.607], [5.207, 5.232, 18.533], [8.836, 2.582, 18.442], [2.274, 6.488, 20.994], [10.26, 6.766, 24.235], [4.177, 8.932, 23.825], [6.296, 7.116, 18.602], [4.136, 1.977, 19.986], [4.634, 3.653, 24.67], [5.495, 0.013, 24.315], [8.022, 3.293, 23.654], [10.365, 3.578, 20.432], [0.08, 5.171, 22.238], [9.217, 5.334, 20.509], [2.606, 3.655, 20.789], [9.389, 1.798, 23.532], [7.764, 5.861, 19.191], [0.21, 0.348, 24.142], [3.182, 9.024, 22.108], [1.359, 3.673, 19.053], [6.831, 0.113, 22.689], [4.079, 9.256, 20.395], [4.505, 3.053, 16.193], [2.88, 7.346, 24.051], [1.691, 0.216, 22.622], [0.908, 7.014, 17.047], [1.297, 6.823, 22.844], [5.802, 8.767, 22.422], [0.39, 1.854, 22.125], [5.752, 1.875, 18.597], [0.839, 8.792, 22.958], [2.53, 8.792, 19.211], [2.065, 4.979, 15.98], [3.289, 3.073, 18.304], [6.961, 3.596, 16.585], [2.671, 9.287, 16.538], [5.995, 6.773, 15.152], [0.532, 3.405, 17.166], [3.063, 0.664, 21.017], [7.118, 6.241, 14.044], [6.24, 2.062, 15.985], [9.252, 2.551, 15.429], [0.075, 5.356, 18.683], [9.761, 2.173, 16.964], [4.85, 7.297, 20.101], [2.179, 1.279, 16.365], [0.519, 5.424, 16.676], [4.94, 5.472, 15.308], [10.299, 0.577, 16.998], [6.874, 3.74, 18.934], [3.978, 7.07, 17.079], [4.201, 8.644, 16.585], [3.463, 0.574, 18.484], [1.003, 1.593, 19.122], [2.611, 5.457, 18.696], [8.003, 4.198, 14.736], [5.346, 9.079, 17.957], [3.645, 1.599, 16.97]]}, "structure_after_r2SCAN": {"cell_angstrom": [10.5, 10.5, 30.0], "elements": "O O O Si O O Si Si O O O O O O Si O O Si Si O O O Si O O Si Si Si Si O O O Si Si O O O O O O O O O Si O Si O O O O O O Si Si Si O Si O Si O Si O O Si O Si Si O O O O O O O Hf Hf O O O Hf O O O Hf O Hf Hf O O O O Hf O Hf O O Hf O Hf O Hf O O Hf O Hf O O O O O O Hf O O O O Hf Hf Hf O O O O O Hf O Hf O O O Hf Hf Hf O O Hf O Hf O O O O O O O O O V O O O V O O V O O V O O Dy O V O O O Dy O V", "tags": "01010100010011000111100111110000001010000111001100110011100000001111001121211112211112222111111121111222212212222111221122211112121121122122112111111111111111111111111111", "positions_angstrom": [[1.491, 1.993, 8.86], [2.265, 4.13, 10.266], [9.067, 2.102, 5.354], [4.618, 9.287, 11.788], [9.126, 8.83, 7.512], [6.456, 2.139, 13.939], [10.117, 4.784, 8.236], [3.852, 3.66, 6.523], [1.049, 8.034, 7.579], [2.57, 7.364, 10.12], [8.272, 7.332, 5.512], [5.706, 0.946, 8.081], [7.395, 2.146, 9.81], [0.345, 10.101, 9.138], [5.2, 6.271, 7.138], [8.322, 10.027, 5.317], [3.523, 3.583, 8.083], [0.72, 0.979, 9.877], [2.132, 4.218, 11.879], [0.537, 4.186, 12.213], [8.782, 8.772, 11.749], [2.605, 4.09, 5.611], [10.39, 8.672, 8.514], [1.694, 0.747, 11.164], [9.268, 6.144, 11.756], [8.455, 2.039, 11.04], [7.572, 9.824, 11.449], [9.734, 4.645, 11.39], [1.323, 4.971, 5.985], [8.034, 4.657, 5.708], [4.728, 7.453, 6.132], [4.507, 6.543, 8.585], [7.152, 0.854, 8.832], [3.943, 8.838, 6.428], [2.649, 5.72, 12.264], [4.949, 4.838, 6.433], [9.997, 4.619, 9.809], [9.481, 3.463, 7.532], [6.614, 1.457, 5.635], [8.233, 0.871, 7.613], [0.058, 4.29, 5.246], [7.348, 10.059, 9.823], [2.833, 2.838, 12.456], [3.831, 7.879, 9.239], [1.112, 4.947, 7.614], [1.286, 8.006, 5.966], [9.904, 1.728, 10.422], [3.759, 2.001, 10.177], [4.82, 10.1, 6.001], [6.773, 6.34, 7.399], [8.564, 3.52, 11.812], [10.045, 7.691, 9.747], [9.26, 3.594, 5.915], [5.319, 1.043, 6.491], [2.758, 2.934, 9.298], [3.508, 8.237, 12.401], [3.115, 1.457, 11.572], [9.29, 6.03, 7.596], [9.034, 8.709, 5.887], [0.013, 8.662, 5.238], [8.076, 6.075, 6.515], [2.578, 8.879, 5.578], [1.52, 6.485, 5.489], [8.101, 0.973, 5.99], [4.71, 8.811, 10.231], [2.382, 7.255, 11.742], [9.857, 7.621, 11.355], [0.841, 7.725, 12.04], [3.565, 8.89, 8.007], [4.25, 2.17, 6.095], [4.08, 0.295, 12.131], [8.018, 0.806, 11.993], [6.715, 5.112, 23.514], [5.023, 3.354, 20.084], [4.003, 5.349, 23.614], [3.654, 4.607, 16.441], [4.931, 8.137, 14.595], [7.086, 0.588, 16.195], [7.57, 3.688, 20.504], [4.12, 1.446, 23.653], [8.027, -0.003, 23.656], [9.582, 5.139, 15.076], [10.052, 6.944, 20.028], [9.108, 8.735, 19.716], [6.21, 9.309, 12.178], [6.785, 7.039, 22.827], [1.221, 3.305, 22.044], [5.082, 7.062, 24.047], [10.301, 3.229, 23.633], [6.713, 6.634, 16.13], [4.642, 0.41, 15.57], [9.58, 1.336, 19.767], [-0.079, 8.639, 18.115], [1.274, 10.08, 17.49], [8.137, 1.064, 21.295], [7.264, 8.327, 18.816], [9.378, 8.819, 23.449], [-0.034, 10.059, 20.383], [3.786, 5.149, 19.821], [5.429, -0.077, 19.889], [6.557, -0.185, 18.039], [7.844, 7.797, 24.22], [8.13, 5.922, 21.683], [8.993, 4.849, 23.207], [5.51, 1.696, 22.22], [1.075, 6.926, 18.607], [2.534, 1.855, 22.572], [4.713, 5.136, 21.799], [8.334, 0.01, 18.883], [2.149, 4.761, 23.051], [2.798, 10.238, 23.813], [8.302, 8.752, 21.738], [6.205, 3.617, 22.065], [5.035, 4.969, 18.015], [8.673, 2.332, 17.893], [2.098, 6.243, 20.451], [10.076, 6.509, 23.693], [3.993, 8.676, 23.283], [6.12, 6.857, 18.08], [3.95, 1.724, 19.435], [4.45, 3.396, 24.128], [5.311, -0.244, 23.773], [7.838, 3.036, 23.112], [10.181, 3.329, 19.874], [-0.108, 4.91, 21.694], [9.04, 5.084, 19.973], [2.418, 3.413, 20.247], [9.204, 1.541, 22.99], [7.58, 5.604, 18.662], [0.025, 0.091, 23.601], [2.996, 8.78, 21.57], [1.182, 3.434, 18.513], [6.647, -0.144, 22.148], [3.899, 9.008, 19.866], [4.328, 2.801, 15.669], [2.696, 7.089, 23.509], [1.507, -0.041, 22.08], [0.752, 6.784, 16.513], [1.113, 6.566, 22.302], [5.618, 8.51, 21.88], [0.2, 1.608, 21.58], [5.556, 1.618, 18.033], [0.655, 8.535, 22.416], [2.364, 8.543, 18.661], [1.924, 4.761, 15.421], [3.105, 2.823, 17.767], [6.779, 3.351, 16.123], [2.485, 9.032, 15.984], [5.831, 6.549, 14.675], [0.387, 3.198, 16.612], [2.869, 0.413, 20.458], [6.929, 6.05, 13.539], [6.051, 1.826, 15.498], [9.054, 2.327, 14.96], [-0.084, 5.126, 18.14], [9.638, 1.923, 16.451], [4.668, 7.043, 19.569], [1.992, 1.05, 15.798], [0.376, 5.191, 16.127], [4.807, 5.21, 14.805], [10.128, 0.299, 16.421], [6.688, 3.48, 18.425], [3.864, 6.828, 16.581], [4.029, 8.42, 16.095], [3.263, 0.329, 17.926], [0.789, 1.352, 18.532], [2.444, 5.215, 18.154], [7.788, 4.011, 14.303], [5.172, 8.846, 17.452], [3.458, 1.347, 16.419]]}, "notes_on_the_results": {"known_limit": "Where our DFT code holds a lanthanide's 4f shell in the core, it uses pslibrary's PAW files with an added f projector. That projector was set by agreement with VASP, so a repeat in VASP isn't wholly independent. "}, "run_times": ["melt and quench of 2 cells with the learned potential PET-MAD, 64 runs (170 atoms): 2,067 to 5,485 s each on 4 vCPUs (AMD EPYC, Intel Xeon).", "r²SCAN relaxation in our DFT code, 127 runs (170 atoms): 118 to 1,572 s each on 16 vCPUs (AMD EPYC, Intel Xeon).", "HSE06 single point in our DFT code, 4 runs (170 atoms): 917 to 1,765 s each on 16 vCPUs (AMD EPYC, Intel Xeon)."]}